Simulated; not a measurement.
{"formula": "Sr2PbGe2", "space_group": "Cmmm", "property": "orbital make-up of the electronic states", "method": {"name": "r²SCAN, with Löwdin's projections of the states", "program": "our DFT code", "known_error": "In our tests on 61 crystals, our DFT code and VASP agreed within 0.05 eV on a centre and 1 point on a share nine times in ten, but another choice of orbitals often changes a share by 10 to 60% of itself, and typically moves a centre by 0.1 eV, or by 0.3 for an early metal's d and 0.7 for a metal's p."}, "notes": ["Our DFT code projects the states on free atoms' orbitals, made orthogonal by Löwdin's method, and our own script averages over energy, so counts and shares are approximate.", "A shell's centre is the mean energy of the middle 80% of its filled states, over all its element's atoms, and its marks are the means around their 10% and 90% points. Its count includes its share of the bonds, so a formally empty shell has one too.", "Energies are from the Fermi level, and states are counted down to −17 eV. A shell may have gaps between its marks, so its centre is a mean and needn't be a level. Weight in a distant band can pull a mark far out, and the centre too.", "Densities of states are of both spins, and are converged to about 5%, except beside narrow peaks and in dips. Those at the Fermi level are averaged over about 0.1 eV, so beside a steep edge they take in its tail.", "The rest of the states lies in shells that aren't named, such as most elements' outer s, or in no orbital, as between the atoms. Most metals' empty p shells aren't projected on, so their neighbours' counts and shares take in part of that weight.", "The empty d shell of Sr is projected on for the shares, and not for the counts.", "The d shell of Sr is wide enough to take in part of the neighbours' states, so its weight at the Fermi level can be too high.", "These states are calculated without spin–orbit coupling, which would split Pb 6p."], "structure": {"cell": {"a": 4.017, "b": 15.405, "c": 4.696}, "sites": [["Sr", "4i", 0, 0.1316, 0], ["Pb", "2c", 0.5, 0, 0.5], ["Ge", "4j", 0, 0.2985, 0.5]], "relaxed_in": "r²SCAN", "starting_structure": "a calculated one from the Materials Project"}, "values": {"filled_shells": {"Pb 6s": {"electrons_per_atom": 1.8, "centre_eV": -8.35, "lower_mark_eV": -9.3, "upper_mark_eV": -4.5}, "Pb 6p": {"electrons_per_atom": 3.1, "centre_eV": -1.67, "lower_mark_eV": -4.3, "upper_mark_eV": -0.4}, "Ge 4s": {"electrons_per_atom": 1.5, "centre_eV": -8.48, "lower_mark_eV": -10.9, "upper_mark_eV": -4.2}, "Ge 4p": {"electrons_per_atom": 3.3, "centre_eV": -2.59, "lower_mark_eV": -7.1, "upper_mark_eV": -0.7}}, "states_at_the_fermi_level_per_eV_per_atom": 0.33, "mean_states_per_eV_per_atom_in_ranges_from_the_fermi_level": {"−1.5 to 0 eV": 0.48, "−0.3 to 0 eV": 0.39, "0 to 0.3 eV": 0.29, "0 to 1.5 eV": 0.41}, "shares_at_the_fermi_level_percent": {"Sr 4d": 33, "Ge 4p": 29, "Pb 6p": 29, "Pb 6s": 3, "Ge 4s": 2, "the rest": 4}, "states_at_the_fermi_level_per_eV_per_atom_of_its_element": {"Sr 4d": 0.27, "Pb 6s": 0.053, "Pb 6p": 0.47, "Ge 4s": 0.019, "Ge 4p": 0.24}}, "ground_state": {"method": "r²SCAN", "program": "our DFT code", "energy_above_hull_meV_per_atom": 0, "magnetic_order": "none"}, "notes_on_the_results": {"notes": ["Within 1.5 eV of the Fermi level the density of states, per eV and atom and averaged over about 0.1 eV, is highest (0.73) at the lower end of that range. Within 1.5 eV of the Fermi level it is lowest (0.29) at +0.15 eV."]}, "run_times": {"this_property": ["Our DFT code, r²SCAN single point with density of states, 2 runs (5 atoms, 648 k-points, 4,046-point k-mesh for the density of states): 24 to 31 s each on 16 vCPUs (AMD EPYC).", "Of these, the runs added for the analysis of the shells (methods run: r²SCAN) used 6.4 vCPU-minutes.", "Of these, the runs added for the analysis of the Fermi level (methods run: r²SCAN) used 8.3 vCPU-minutes.", "A calculation may also rest on runs that weren't added for it."]}}